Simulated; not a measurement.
{"formula": "Pd5TeSe12", "space_group": "C2/m", "property": "electric field gradients and quadrupole couplings", "method": {"name": "r²SCAN+rVV10", "program": "dft", "known_error": "In our tests on 74 crystals, 83 quadrupole couplings of various elements lay typically 10% from the measured ones, and within 25% four times in five, though small ones can be far off."}, "notes": ["The gradients are for atoms at rest. Vzz is the tensor's principal value of largest size. A site's number counts its element's sites in the structure's order.", "Spin–orbit coupling is left out, which can move the gradients at and beside Te. In our tests it moved some heavy elements' by next to nothing, and Bi's in Bi₂Se₃ by over half."], "caution": "Some of these results are doubtful; see the notes after them.", "values": {"sites": {"Pd1": {"Vzz_1e21_V_per_m2": null}, "Pd2": {"Vzz_1e21_V_per_m2": null}, "Pd3": {"Vzz_1e21_V_per_m2": null}, "Te": {"Vzz_1e21_V_per_m2": 5.47, "asymmetry": 0.04}, "Se1": {"Vzz_1e21_V_per_m2": -2.07, "asymmetry": 0.88, "Vzz_axis": "at 53° to its shortest bond (to Pd)"}, "Se2": {"Vzz_1e21_V_per_m2": -0.63, "asymmetry": 0.81, "Vzz_axis": "along a"}, "Se3": {"Vzz_1e21_V_per_m2": 1.02, "asymmetry": 0.6, "Vzz_axis": "at 60° to its shortest bond (to Pd)"}, "Se4": {"Vzz_1e21_V_per_m2": -1.91, "asymmetry": 0.97}}}, "structure": {"cell": {"a": 6.455, "b": 11.182, "c": 11.016, "beta": 101.13}, "sites": [["Pd", "2a", 0, 0, 0], ["Pd", "4g", 0, 0.3334, 0], ["Pd", "4h", 0, 0.1667, 0.5], ["Te", "2d", 0, 0.5, 0.5], ["Se", "4i", 0.1837, 0, 0.636], ["Se", "4i", 0.3741, 0, 0.1216], ["Se", "8j", 0.1276, 0.1663, 0.8801], ["Se", "8j", 0.2256, 0.3194, 0.6361]], "relaxed_in": "r²SCAN+rVV10", "starting_structure": "a calculated one from the Alexandria database"}, "ground_state": {"method": "r²SCAN+rVV10", "program": "dft", "energy_above_hull_meV_per_atom": 31, "magnetic_order": "none"}, "notes_on_the_results": {"notes": ["In 10²¹ V/m², Vzz comes out as +1.94 (asymmetry 0.42) at Pd1, +1.96 (asymmetry 0.19) at Pd2 and +0.21 (asymmetry 0.28) at Pd3. That isn't given as a value, since it's what is left of large parts that cancel, on which our codes have disagreed.", "At Se2, a coarser mesh of k-points changes the gradient by 9%.", "At Se3, a coarser mesh of k-points changes the gradient by 12%.", "By Löwdin's projections, Se1's p orbital along the axis of Vzz holds 1.46 electrons, and the two across it 1.43 each on average; Se3's p orbital along the axis of Vzz holds 1.42 electrons, and the two across it 1.43 each on average; Se4's p orbital along the axis of Vzz holds 1.46 electrons, and the two across it 1.43 each on average. These counts move charge from anions to cations, so they compare only between sites with like neighbours, and to about 0.03 electron. In our tests an imbalance of under 0.2 electron followed the gradient poorly.", "At Te, a coarser mesh of k-points may change the gradient by up to a quarter, or by 0.04 × 10²¹ V/m² where it is small.", "Where the asymmetry is near 1, Vzz's sign and axis say little.", "The remaining notes are on the crystal's structure and ground state.", "The ground state's bands, in r²SCAN+rVV10, touch or overlap only slightly, and that functional can close a real gap."]}, "run_times": {"this_property": ["r²SCAN+rVV10 single point with electric field gradients, 2 runs (18 atoms): 43 s (320 k-points) and 56 s (480 k-points) on 16 vCPUs (Intel Xeon).", "r²SCAN+rVV10 single point (18 atoms, 320 k-points): 68 s on 16 vCPUs (Intel Xeon).", "Together these used 45 vCPU-minutes."]}}